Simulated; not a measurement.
{"formula": "Mg5Sn2Ge2", "space_group": "Cmce", "property": "electric field gradients and quadrupole couplings", "method": {"name": "r²SCAN", "program": "dft", "known_error": "In our tests on 74 crystals, 83 quadrupole couplings of various elements lay typically 10% from the measured ones, and within 25% four times in five, though small ones can be far off."}, "notes": ["The gradients are for atoms at rest. Vzz is the tensor's principal value of largest size. A coupling is the size of eQVzz/h, for the isotope's tabulated quadrupole moment Q (Stone, IAEA, INDC(NDS)-0833, 2021). A site's number counts its element's sites in the structure's order.", "Spin–orbit coupling is left out, which can move the gradients at and beside Sn. In our tests it moved some heavy elements' by next to nothing, and Bi's in Bi₂Se₃ by over half.", "The remaining notes are on the crystal's structure and ground state.", "r²SCAN puts grey tin, the reference for Sn, about 0.1 eV per atom too far below white tin, the metal (against the real difference in Mehl et al., arXiv:2010.07168). So a metal's formation energy can be about 0.1 eV too high for each Sn atom, as our fit to measured intermetallics also finds, with a wide scatter. That changes its energy above the hull only where elemental Sn is a competing phase."], "caution": "Some of these results are doubtful; see the notes after them.", "structure": {"cell": {"a": 16.259, "b": 6.929, "c": 6.931}, "sites": [["Mg", "4a", 0, 0, 0], ["Mg", "16g", 0.1219, 0.1763, 0.3242], ["Sn", "8d", 0.2322, 0, 0], ["Ge", "8f", 0, 0.1283, 0.6283]], "relaxed_in": "r²SCAN", "starting_structure": "a calculated one from the Alexandria database"}, "values": {"sites": {"Mg1": {"Vzz_1e21_V_per_m2": 2.52, "asymmetry": 0.01, "Vzz_axis": "along a", "isotope": "25Mg", "quadrupole_coupling_size_MHz": 12.1, "highest_NQR_line_MHz": 3.64}, "Mg2": {"Vzz_1e21_V_per_m2": -1.09, "asymmetry": 0.31, "Vzz_axis": "along its bonds to Ge and Sn", "isotope": "25Mg", "quadrupole_coupling_size_MHz": 5.26, "highest_NQR_line_MHz": 1.55}, "Sn": {"Vzz_1e21_V_per_m2": -19.6, "asymmetry": 0.26}, "Ge": {"Vzz_1e21_V_per_m2": 7.3, "asymmetry": 0.09, "isotope": "73Ge", "quadrupole_coupling_size_MHz": 34.6, "highest_NQR_line_MHz": 5.76}}}, "ground_state": {"method": "r²SCAN", "program": "dft", "energy_above_hull_meV_per_atom": 111, "magnetic_order": "none"}, "notes_on_the_results": {"notes": ["At Sn and Ge, a coarser mesh of k-points may change the gradient by up to a quarter, or by 0.04 × 10²¹ V/m² where it is small."]}, "run_times": {"this_property": ["r²SCAN single point with electric field gradients, 2 runs (18 atoms): 9 s (216 k-points) and 15 s (480 k-points) on 16 vCPUs (AMD EPYC)."]}}